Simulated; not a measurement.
{"material": "amorphous SiO₂/largely crystalline HfO₂ with an oxide layer of 75% Al and 25% Zr", "family": "dipole layers between amorphous silica and largely crystalline hafnia", "design": {"dopant": "Al", "codopant": "Zr", "share": 25}, "added_cations_1e14_per_cm2": {"Al": 5.44, "Zr": 1.81}, "method": "Learned potentials made this structure. NEP89 quenched the two films, and PET-MAD relaxed them, and then, with every mass set to 25 u, melted the middle of the stack at 5000 K, held it at 3200 K for 4.5 ps, cooled it to 1400 K in 9 ps and then to 100 K, and relaxed it. r²SCAN at 500 eV (PAW, Γ point, dipole correction) then relaxed it for up to 12 steps, towards 0.12 eV/Å. Atoms tagged 0 stayed where the potentials put them, and those tagged 2 moved as one body. The undoped stacks' and crystalline oxides' values were calculated beforehand in the DFT code, with the same PAW files. A threshold shift is the vacuum step of a blank, which is the same stack with a layer of HfO₂, less this stack's.", "check_against_measurements": "This method missed its check: for six elements, differences between mean shifts were 0.32 V off, where 0.25 was allowed and predicting no change gives 0.44. That supports a large change's direction, and not its size. The other quantities are unchecked. Measured with Al alone, in other stacks: +40 mV for each 10¹⁴/cm² (Suarez-Segovia et al., IEEE Electron Device Letters), and +0.12 V for 0.56 nm of its oxide (Zheng et al., IEEE Transactions on Electron Devices, 2022). No measured shift was compared for Zr.", "limits": "There is no silicon channel, gate metal or fixed charge, and the layer was put at the interface by hand. The potentials have no explicit long-range electrostatics. PET-MAD's energies favour large dipoles more than r²SCAN's do, so it probably exaggerates differences between layers. The slab's free faces can set its gap. The melt's height is fixed by an assumed volume for each oxide, which the added thickness mostly repeats.", "note": "This is one small glass. Its step scatters from glass to glass by 0.6 to 1.2 V, depending on the layer, so only the mean of many is a prediction. A state's shares are as the DFT code divides it among the atoms, and another division would give other shares.", "zero_of_the_shifts": "The blank only adds HfO₂ to HfO₂, which should shift nothing, yet its vacuum step lies 0.26 ± 0.05 V from that of the stack with no layer, for an unknown cause. So the zero of these shifts is unsure by about that much, and those from the blank were mostly more negative than the measured ones.", "threshold_shift_of_all_cells_V": {"mean": 0.137, "standard_error": 0.077, "cells": 126, "mean_from_the_stack_with_no_layer": 0.397}, "r2SCAN": {"vacuum_step_hafnia_less_silica_eV": -1.032, "slab_gap_eV": 4.134, "highest_filled_state_shares": {"O": 0.96, "Si": 0.0, "Hf": 0.04, "Al": 0.0, "Zr": 0.0}, "lowest_empty_state_shares": {"O": 0.49, "Si": 0.0, "Hf": 0.46, "Al": 0.02, "Zr": 0.03}, "threshold_shift_V": 0.116, "largest_force_left_eV_per_angstrom": 0.1, "dopants": {"Al": {"effective_coordination_number": 4.03, "oxygen_bond_angstrom": 1.789, "share_of_its_oxygens_on_Si": 0.29, "share_of_its_oxygens_on_Hf": 0.71}, "Zr": {"effective_coordination_number": 4.34, "oxygen_bond_angstrom": 2.015, "share_of_its_oxygens_on_Si": 0.5, "share_of_its_oxygens_on_Hf": 0.5}}, "Si_O_Si_bridges": 42, "oxygens_on_one_Si": 12, "O_O_bonds": 0}, "structure_from_the_learned_potentials": {"cell_angstrom": [10.5, 10.5, 29.0], "elements": "O O O O O O O O O O Si O O Si O Si O Si Si Si O O Si O Si Si O O O O O O O O O Si Si Si Si O O O O Si Si Si Si O O O O O O Si O Si Si Si O Si Si O O O Si O O O O O O O O O Hf O O Hf O O O O Hf Hf O Hf Hf O O O O O O O Hf Hf Hf O O O Hf O O O O Hf O O O O O Hf Hf O O O O Hf O O O Hf Hf O O Hf Hf O O O Hf O Hf O O Hf Hf O Hf O Hf O O O Al O O Al O O O Zr O Al O O Zr O O O Al Al O Al O", "tags": "111111010110011001101100110001111110100000001100101011010100010101000000212212122222111121121111122112211112221212222211212122112222211111212211111111111111111111111", "positions_angstrom": [[3.137, 4.405, 12.549], [2.687, 6.965, 12.777], [10.029, 10.146, 11.046], [1.61, 0.441, 9.709], [9.905, 4.928, 11.188], [10.374, 3.384, 13.341], [4.453, 9.65, 6.878], [9.8, 8.568, 12.95], [8.537, 1.467, 6.43], [8.615, 7.13, 10.881], [3.649, 2.858, 12.569], [7.376, 3.233, 5.117], [0.946, 4.693, 7.119], [3.207, 1.383, 15.347], [5.677, 0.144, 10.693], [6.876, 3.673, 9.04], [5.668, 2.308, 6.642], [5.86, 9.303, 11.561], [1.677, 1.966, 10.3], [7.638, 4.477, 6.158], [7.526, 4.751, 10.062], [6.969, 2.122, 9.528], [7.037, 1.801, 5.902], [3.736, 7.984, 8.938], [9.914, 2.076, 12.499], [0.102, 10.333, 9.548], [4.227, 7.091, 6.531], [0.634, 2.072, 6.71], [2.06, 8.692, 7.012], [8.09, 4.58, 13.076], [2.969, 2.186, 11.244], [4.153, 6.027, 10.713], [7.409, 9.282, 12.048], [0.315, 2.116, 11.174], [10.37, 5.989, 13.573], [10.15, 5.696, 7.142], [8.404, 8.015, 12.255], [1.544, 3.213, 7.448], [5.978, 0.838, 9.289], [6.539, 0.26, 5.525], [0.088, 8.867, 8.844], [5.784, 6.479, 8.507], [7.687, 3.846, 7.656], [4.573, 2.698, 7.768], [3.814, 5.848, 12.295], [4.854, 7.081, 9.695], [0.469, 8.68, 7.262], [9.09, 5.178, 6.017], [5.783, 8.017, 10.59], [5.279, 3.87, 8.682], [4.699, 9.209, 12.675], [10.352, 9.984, 6.486], [1.931, 0.387, 15.477], [0.197, 9.807, 12.482], [9.738, 0.863, 8.617], [9.656, 4.774, 12.806], [5.798, 6.813, 6.9], [8.891, 5.674, 10.152], [4.536, 1.378, 8.724], [9.944, 0.983, 7.016], [3.575, 8.362, 7.348], [5.062, 6.073, 13.283], [6.461, 5.6, 6.071], [1.752, 9.556, 12.564], [6.073, 9.755, 6.742], [5.955, 9.816, 17.546], [9.519, 5.755, 8.636], [6.605, 8.215, 6.59], [3.15, 3.108, 7.107], [6.627, 10.364, 8.157], [1.504, 2.949, 9.036], [10.481, 7.232, 6.745], [4.637, 1.353, 22.066], [3.094, 2.095, 13.9], [1.135, 8.074, 23.455], [1.132, 9.328, 21.872], [4.872, 1.264, 18.597], [6.383, 5.49, 22.355], [0.839, 0.371, 18.164], [1.137, 6.603, 22.068], [6.383, 4.115, 23.825], [8.131, 9.33, 21.872], [9.884, 5.492, 22.355], [4.636, 2.823, 23.457], [5.225, 7.873, 19.136], [1.138, 1.349, 19.787], [6.769, 4.536, 17.232], [3.31, 9.189, 17.54], [8.134, 6.606, 22.065], [2.987, 2.482, 16.523], [2.118, 2.862, 18.937], [1.137, 4.077, 21.875], [6.728, 4.573, 15.21], [5.43, 3.042, 16.875], [4.23, 6.08, 18.86], [8.225, 9.908, 19.652], [4.058, 3.021, 18.358], [2.886, 1.675, 23.883], [2.884, 4.116, 23.834], [2.91, 8.414, 14.919], [9.537, 6.821, 17.61], [9.88, 1.677, 23.882], [2.886, 6.927, 23.883], [5.466, 6.184, 17.161], [8.196, 5.31, 18.522], [6.443, 6.493, 14.618], [0.055, 5.022, 17.729], [6.384, 9.367, 23.831], [8.135, 1.358, 22.057], [4.634, 6.605, 22.064], [2.854, 0.242, 20.188], [9.882, 0.24, 22.356], [1.491, 3.868, 16.91], [6.383, 6.924, 23.882], [9.884, 6.926, 23.881], [4.64, 9.33, 21.87], [4.631, 4.078, 21.874], [2.884, 0.241, 22.355], [6.395, 10.398, 20.219], [3.07, 4.908, 17.738], [1.133, 1.353, 22.072], [4.575, 9.909, 19.34], [4.636, 8.074, 23.455], [9.897, 0.237, 20.3], [2.885, 9.368, 23.824], [8.134, 2.824, 23.451], [6.474, 1.272, 16.891], [7.085, 1.575, 15.059], [8.134, 4.082, 21.869], [6.389, 1.674, 23.88], [8.133, 8.075, 23.456], [9.883, 4.118, 23.827], [6.387, 0.238, 22.355], [2.702, 6.286, 20.152], [9.972, 2.73, 19.159], [1.22, 9.248, 17.122], [6.513, 7.916, 17.468], [5.636, 8.181, 15.568], [1.134, 2.826, 23.46], [0.588, 7.903, 18.748], [2.885, 5.488, 22.36], [9.879, 9.368, 23.828], [7.922, 6.818, 16.359], [7.897, 2.87, 17.34], [4.204, 9.199, 15.952], [8.262, 8.192, 18.604], [4.515, 0.454, 15.611], [3.13, 8.686, 13.15], [10.166, 9.891, 16.04], [1.825, 4.943, 15.318], [0.001, 2.288, 16.318], [1.392, 6.642, 14.579], [8.332, 1.968, 12.428], [9.597, 4.442, 19.186], [0.47, 7.387, 16.226], [8.254, 0.565, 18.0], [6.996, 2.956, 13.617], [5.26, 2.83, 12.645], [5.334, 4.459, 19.136], [10.424, 0.729, 13.442], [9.353, 1.934, 17.683], [1.059, 6.867, 20.137], [7.746, 7.178, 13.435], [0.235, 0.824, 15.299], [10.195, 5.731, 20.22]]}, "structure_after_r2SCAN": {"cell_angstrom": [10.5, 10.5, 29.0], "elements": "O O O O O O O O O O Si O O Si O Si O Si Si Si O O Si O Si Si O O O O O O O O O Si Si Si Si O O O O Si Si Si Si O O O O O O Si O Si Si Si O Si Si O O O Si O O O O O O O O O Hf O O Hf O O O O Hf Hf O Hf Hf O O O O O O O Hf Hf Hf O O O Hf O O O O Hf O O O O O Hf Hf O O O O Hf O O O Hf Hf O O Hf Hf O O O Hf O Hf O O Hf Hf O Hf O Hf O O O Al O O Al O O O Zr O Al O O Zr O O O Al Al O Al O", "tags": "111111010110011001101100110001111110100000001100101011010100010101000000212212122222111121121111122112211112221212222211212122112222211111212211111111111111111111111", "positions_angstrom": [[3.198, 4.211, 12.46], [2.812, 6.764, 12.744], [10.068, 10.169, 11.012], [1.639, 0.409, 9.616], [9.814, 4.866, 11.182], [10.326, 3.321, 13.342], [4.453, 9.65, 6.878], [9.776, 8.51, 12.838], [8.537, 1.467, 6.43], [8.607, 7.148, 10.776], [3.755, 2.675, 12.45], [7.376, 3.233, 5.117], [0.946, 4.693, 7.119], [3.248, 1.04, 15.147], [5.634, 0.091, 10.661], [6.876, 3.673, 9.04], [5.668, 2.308, 6.642], [5.816, 9.264, 11.559], [1.763, 1.911, 10.241], [7.638, 4.477, 6.158], [7.489, 4.768, 10.055], [6.968, 2.12, 9.532], [7.037, 1.801, 5.902], [3.736, 7.984, 8.938], [10.0, 1.999, 12.469], [0.119, 10.333, 9.516], [4.227, 7.091, 6.531], [0.634, 2.072, 6.71], [2.06, 8.692, 7.012], [8.05, 4.575, 13.194], [3.118, 2.049, 11.095], [4.128, 5.902, 10.599], [7.384, 9.286, 11.983], [0.491, 2.092, 11.224], [10.413, 5.906, 13.5], [10.15, 5.696, 7.142], [8.379, 8.015, 12.154], [1.544, 3.213, 7.448], [5.978, 0.838, 9.289], [6.539, 0.26, 5.525], [0.088, 8.867, 8.844], [5.784, 6.479, 8.507], [7.687, 3.846, 7.656], [4.573, 2.698, 7.768], [3.897, 5.647, 12.187], [4.828, 7.041, 9.682], [0.469, 8.68, 7.262], [9.09, 5.178, 6.017], [5.726, 7.937, 10.644], [5.279, 3.87, 8.682], [4.669, 9.151, 12.689], [10.352, 9.984, 6.486], [1.971, 0.066, 15.21], [0.228, 9.705, 12.412], [9.738, 0.863, 8.617], [9.611, 4.708, 12.799], [5.798, 6.813, 6.9], [8.862, 5.668, 10.129], [4.536, 1.378, 8.724], [9.944, 0.983, 7.016], [3.575, 8.362, 7.348], [5.208, 5.761, 13.088], [6.461, 5.6, 6.071], [1.763, 9.361, 12.499], [6.073, 9.755, 6.742], [5.872, 9.324, 17.23], [9.519, 5.755, 8.636], [6.605, 8.215, 6.59], [3.15, 3.108, 7.107], [6.627, 10.364, 8.157], [1.504, 2.949, 9.036], [10.481, 7.232, 6.745], [4.607, 0.943, 21.84], [3.235, 1.837, 13.743], [1.105, 7.664, 23.229], [1.102, 8.918, 21.646], [4.872, 0.784, 18.397], [6.354, 5.08, 22.129], [0.881, -0.106, 17.937], [1.107, 6.193, 21.842], [6.353, 3.705, 23.599], [8.101, 8.92, 21.646], [9.854, 5.082, 22.129], [4.606, 2.413, 23.231], [5.223, 7.428, 18.965], [1.106, 0.881, 19.551], [6.698, 4.045, 17.136], [3.344, 8.79, 17.441], [8.104, 6.196, 21.839], [2.966, 2.074, 16.361], [2.067, 2.42, 18.724], [1.108, 3.667, 21.649], [6.685, 4.116, 15.125], [5.372, 2.567, 16.696], [4.243, 5.612, 18.718], [8.208, 9.453, 19.45], [4.025, 2.526, 18.192], [2.856, 1.265, 23.657], [2.854, 3.706, 23.608], [2.897, 8.132, 14.919], [9.555, 6.389, 17.463], [9.85, 1.266, 23.656], [2.856, 6.517, 23.657], [5.48, 5.72, 17.056], [8.151, 4.866, 18.353], [6.653, 6.054, 14.394], [0.002, 4.563, 17.544], [6.354, 8.957, 23.604], [8.105, 0.948, 21.831], [4.605, 6.195, 21.838], [2.84, -0.173, 19.988], [9.852, -0.17, 22.13], [1.477, 3.457, 16.758], [6.353, 6.514, 23.656], [9.854, 6.516, 23.655], [4.611, 8.919, 21.644], [4.602, 3.668, 21.648], [2.854, -0.169, 22.129], [6.383, 9.958, 19.987], [3.058, 4.482, 17.593], [1.104, 0.943, 21.846], [4.538, 9.448, 19.178], [4.606, 7.664, 23.229], [9.865, -0.19, 20.073], [2.855, 8.957, 23.598], [8.104, 2.414, 23.225], [6.432, 0.817, 16.67], [7.083, 1.197, 14.852], [8.105, 3.672, 21.643], [6.359, 1.263, 23.654], [8.104, 7.665, 23.23], [9.853, 3.708, 23.6], [6.357, -0.172, 22.128], [2.679, 5.856, 19.965], [9.916, 2.284, 18.996], [1.303, 8.774, 16.87], [6.518, 7.435, 17.278], [5.628, 7.642, 15.387], [1.104, 2.416, 23.233], [0.593, 7.486, 18.575], [2.855, 5.078, 22.134], [9.85, 8.958, 23.602], [7.983, 6.416, 16.163], [7.825, 2.387, 17.205], [4.352, 8.83, 15.907], [8.246, 7.732, 18.442], [4.538, 0.09, 15.452], [3.129, 8.51, 13.147], [10.275, 9.419, 15.768], [1.844, 4.502, 15.151], [-0.05, 1.868, 16.203], [1.532, 6.258, 14.489], [8.424, 1.928, 12.289], [9.55, 3.997, 19.003], [0.558, 6.916, 16.124], [8.234, 0.062, 17.762], [7.034, 2.699, 13.554], [5.362, 2.664, 12.496], [5.318, 3.961, 18.967], [10.459, 0.616, 13.374], [9.286, 1.486, 17.534], [1.044, 6.448, 19.944], [7.742, 7.14, 13.296], [0.27, 0.45, 15.194], [10.163, 5.326, 19.991]]}, "run_times": ["melt and quench of 2 cells with the learned potential PET-MAD, 64 runs (165 atoms): 2,112 to 6,407 s each on 4 vCPUs (AMD EPYC, Intel Xeon).", "r²SCAN relaxation, 128 runs (165 atoms): 99 to 1,020 s each on 16 vCPUs (AMD EPYC, Intel Xeon).", "HSE06 single point, 3 runs (165 atoms): 383 to 416 s each on 16 vCPUs (AMD EPYC)."]}